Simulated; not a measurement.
{"formula": "LaZnAsO", "space_group": "R-3m", "property": "large polarons", "method": {"name": "r²SCAN, by Fröhlich's model and Feynman's solution of it, from the band masses, the Born charges and the vibrations at Γ", "program": "dft", "known_error": "In our tests on six simple semiconductors and halides, the electrons' coupling lay within 20% of the value that follows from measurements in five (listed by Devreese, arXiv:cond-mat/0004497) and was half of it in CuCl (whose measured phonon we took from memory), and holes, edges of d or f bands and compounds of Pb, Bi or Po weren't tested."}, "notes": ["Spin–orbit coupling is left out. Where an edge is made of the levels of As, other than s levels, it can change that carrier's mass severalfold, and the other values change with the mass.", "Masses are in electron masses, at the polar phonons' energy from each band edge, and α is the Fröhlich coupling. The model leaves out short-range forces, which can trap a carrier whatever its α.", "Here k is in the reciprocal vectors of the cell that is given.", "The remaining notes are on the crystal's structure and ground state.", "The gap in r²SCAN is typically 20 to 30% too narrow, by our tests."], "caution": "Some of these results are doubtful; see the notes after them.", "structure": {"cell": {"a": 4.102, "c": 32.097}, "sites": [["La", "6c", 0, 0, 0.1196], ["Zn", "6c", 0, 0, 0.3044], ["As", "6c", 0, 0, 0.3857], ["O", "6c", 0, 0, 0.1941]], "relaxed_in": "r²SCAN", "starting_structure": "a calculated one from the Alexandria database"}, "values": {"electron_frohlich_coupling": 0.69, "electron_polaron_binding_meV": 29, "electron_polaron_mass_m_e": 0.27, "hole_frohlich_coupling": 1.0, "hole_polaron_binding_meV": 42, "hole_polaron_mass_m_e": 0.61, "mean_longitudinal_polar_phonon_meV": 41}, "ground_state": {"method": "r²SCAN", "program": "dft", "energy_above_hull_meV_per_atom": 27, "magnetic_order": "none"}, "notes_on_the_results": {"notes": ["ε∞ is 8.45 and ε₀ is 20.1, and 1/ε∞ − 1/ε₀, as a mean over directions, is 0.0686. The longitudinal polar modes that screen most lie between 27 and 62 meV.", "Electrons, at the zone-boundary point k = (0, 0, 1.5): the conductivity mass is 0.23, and α uses ⟨√m⟩² = 0.28. Summed over the polar modes, α is 0.69, and with a mean phonon of 42 meV the length √(ħ/2mω) is 18.2 Å. The polaron is bound by 29.1 meV, and its mass is 0.27. With the band's anisotropy, the coupling is taken to add to the polaron's mass as α = 0.84 would in a round band. By direction and band, the masses run from about 0.16 to 1.3 or more, so one mass stands for them only roughly. Another valley at a point near k = (0.31, 0.31, 0.06), 0.10 eV further from the gap, is left out.", "Holes, at the zone-boundary point k = (0, 0, 1.5): the conductivity mass is 0.50, and α uses ⟨√m⟩² = 0.59, over 2 bands. Summed over the polar modes, α is 1.00, and with a mean phonon of 42 meV the length √(ħ/2mω) is 12.5 Å. The polaron is bound by 42.2 meV, and its mass is 0.61. With the band's anisotropy, the coupling is taken to add to the polaron's mass as α = 1.14 would in a round band. By direction and band, the masses run from about 0.16 to 2.7 or more, so one mass stands for them only roughly.", "With so narrow a calculated gap, ε∞ and a light band's mass can be far off, and the polarons' values with them.", "The remaining notes are on the crystal's structure and ground state.", "The crystal lies 27 meV per atom above another structure of this formula, one from the Materials Project in space group P4/nmm."]}, "run_times": {"this_property": ["r²SCAN DFPT Γ-point phonons, permittivity and Born charges with their ground state (8 atoms, 169 k-points, further k-points of its own for the field's response): 55 s on 16 vCPUs (Intel Xeon).", "r²SCAN single point with band energies, 3 runs (8 atoms, 100 k-points): from 5 s (bands at 15 k-points) to 8 s (bands at 56 k-points) on 4 vCPUs (Intel Xeon), summing to 19 s.", "Together these used 16 vCPU-minutes."]}}